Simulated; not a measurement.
{"formula": "GaAlAs2", "space_group": "P-4m2", "property": "a dopant's or impurity's charge states, levels and formation energy", "of": {"defect": "interstitial Si"}, "series": ["Guests between the atoms in GaAlAs2 (P-4m2)", "Si between the atoms in different crystals"], "results": {"r²SCAN": {"method": {"name": "r²SCAN supercell at one k-point, searched from several starting structures in PBEsol, with more supplied afterwards, corrected for its size, and set against HSE06's band edges, with the energies of the states that are stable or nearly so from a larger supercell of 96 atoms at four k-points", "program": "VASP 6.6.1 for the supercells and the alignment of the band edges, and our DFT code for the host's permittivities, gap in HSE06 and competing phases, with our own scripts for the search, the relaxations and the size correction", "known_error": "As it's run here, against 10 measured levels of interstitials (all in Si or Ge), this method was 0.08 eV off on average, or 7% of the gap (18% at worst), where guessing mid-gap is 27% off. Any that it didn't find in the gap (2) count as at its edge. That passed our mark. The tests of the method as it's run here weren't blind: the calculation, and our rules for which values count, were refined after results on those cases had been seen, though nothing was fitted to them. Formation energies were checked only for 8 interstitial 3d metals in Si, and were 0.43 eV (16%) from measured ones on average, and mostly too low.", "formation_energies": "They are VASP's, all lowered by 0.01 eV, which is our DFT code's difference from it on single points at a charge of +2, each with its own elements. That is because VASP's PAW files here are lighter."}, "values": {"host_band_gap_in_HSE06_eV": 1.85, "stable_charges": [4, 2, 0, -2], "transition_levels": [{"charges": "+4/+2", "above_valence_band_eV": 0.12, "below_conduction_band_eV": 1.73}, {"charges": "+2/0", "above_valence_band_eV": 0.97, "below_conduction_band_eV": 0.88}, {"charges": "0/-2", "above_valence_band_eV": 1.48, "below_conduction_band_eV": 0.37}], "formation_energy_with_fermi_level_at_valence_band_top_eV": {"+4": 1.87, "+3": 2.3, "+2": 2.11, "+1": 3.31, "0": 4.04, "-1": 5.72, "-2": 6.99}, "formation_energy_with_fermi_level_in_mid_gap_eV": 3.96, "growth_for_these_energies": {"favours_the_defect": "most", "chemical_potentials_from_elements_at_0_K_eV": {"Si": 0.0}, "in_equilibrium_with": ["elemental Si"]}, "capture_of_a_carrier": {"check_of_the_relaxation_energy": {"method": "r²SCAN in VASP, on its own structures, corrected for each cell's size", "in_the_first_supercell_at_one_k_point_eV": 0.38, "in_96_atoms_with_four_k_points_eV": 0.4}, "charge_before": 1, "captures": "electron", "zero_phonon_line_eV": 1.11, "relaxation_energy_eV": 0.38, "mean_phonon_energy_meV": 22, "huang_rhys_factor": 17.2, "classical_barrier_to_nonradiative_capture_eV": 0.36, "emission_peak_if_radiative_eV": 0.73, "emission_width_at_300_K_eV": 0.34}}, "bader_charges": {"method": "Bader's partition of r²SCAN's density in our DFT code, on VASP's structures and spins, in units of e. They are usually much smaller than formal charges.", "by_the_cell's_charge": {"+4": {"guest": 1.19, "nearest_neighbours": [{"element": "As", "count": 4, "mean_charge": -1.21, "in_the_perfect_crystal": -1.45}]}, "+2": {"guest": 1.0, "nearest_neighbours": [{"element": "Ga", "count": 1, "mean_charge": 0.21, "in_the_perfect_crystal": 0.79}, {"element": "As", "count": 4, "mean_charge": -1.34, "in_the_perfect_crystal": -1.45}]}, "0": {"guest": 0.37, "nearest_neighbours": [{"element": "Ga", "count": 1, "mean_charge": 0.17, "in_the_perfect_crystal": 0.79}, {"element": "Al", "count": 1, "mean_charge": 2.11, "in_the_perfect_crystal": 2.11}, {"element": "As", "count": 3, "mean_charge": -1.4, "in_the_perfect_crystal": -1.45}]}, "−2": {"guest": -1.3, "nearest_neighbours": [{"element": "Ga", "count": 2, "mean_charge": 0.53, "in_the_perfect_crystal": 0.79}, {"element": "Al", "count": 2, "mean_charge": 2.05, "in_the_perfect_crystal": 2.11}]}}}, "second_code": {"method": "Our DFT code repeated the stable states in r²SCAN as single points on VASP's structures and spins, with its own PAW files and its own energies of the elements. It then searched each for a lower electronic state, with the spin free and the atoms held. The structures, the band edges, any change in a larger supercell and any hydrogen-like estimate are taken from the first calculation, so those aren't checked.", "levels_above_valence_band": {"(+4/+2)": {"VASP_eV": 0.12, "dft_eV": 0.14, "difference_as_percent_of_the_gap": 1.2}, "(+2/0)": {"VASP_eV": 0.97, "dft_eV": 0.97, "difference_as_percent_of_the_gap": 0.2}, "(0/−2)": {"VASP_eV": 1.48, "dft_eV": 1.48, "difference_as_percent_of_the_gap": 0.2}}, "formation_energy_from_the_elements_in_mid_gap": {"VASP_eV": 3.97, "dft_eV": 3.96, "difference_as_percent": -0.3}, "search_by_charge": {"+4": "It found no state more than 0.05 eV lower.", "+2": "It found no state more than 0.05 eV lower.", "0": "It found no state more than 0.05 eV lower.", "−2": "It found no state more than 0.05 eV lower."}}, "g0w0": {"method": "Our DFT code ran G₀W₀ from r²SCAN, without spin–orbit coupling, on the host's own cell, with a k-mesh of 4×4×3, and on the defect's closed shells, with the supercell's 48 sites and one k-point. A closed shell's quasiparticle gives the level with the atoms held, and our own code corrects that for the cell's size, taking its charge as a point. VASP's energy of the relaxation that follows is added where an electron leaves, and subtracted where one arrives. A level that takes several electrons at once is the mean of its steps. These levels weren't converged in the cell's size or checked against measurements, and a d or f level can depend strongly on the functional from which G₀W₀ starts.", "host's_gap_eV": 2.04, "levels": {"(+4/+2)": {"r²SCAN's_level_as_percent_of_HSE06's_gap": 7, "G₀W₀'s_level_above_its_valence_band_eV": 0.16, "as_percent_of_its_gap": 8, "steps": [{"from_charge": 4, "to_charge": 3, "G₀W₀'s_level_with_the_atoms_held_eV": 0.32, "r²SCAN's_relaxation_energy_eV": 0.05, "change_in_a_larger_supercell_eV": 0.23}, {"from_charge": 2, "to_charge": 3, "G₀W₀'s_level_with_the_atoms_held_eV": -0.56, "r²SCAN's_relaxation_energy_eV": 0.29, "change_in_a_larger_supercell_eV": 0.11}]}, "(+2/0)": {"r²SCAN's_level_as_percent_of_HSE06's_gap": 52, "G₀W₀'s_level_above_its_valence_band_eV": 1.05, "as_percent_of_its_gap": 52, "steps": [{"from_charge": 2, "to_charge": 1, "G₀W₀'s_level_with_the_atoms_held_eV": 1.58, "r²SCAN's_relaxation_energy_eV": 0.4, "doubt": "Relaxed from its copy nearest the initial structure, the final state lies 0.12 eV higher in this supercell, so the relaxation energy is unsure by at least that difference. The guest has a host atom's site at a charge of +2 but not at +1, so this relaxation energy includes that rearrangement.", "change_in_a_larger_supercell_eV": 0.11}, {"from_charge": 0, "to_charge": 1, "G₀W₀'s_level_with_the_atoms_held_eV": 0.43, "r²SCAN's_relaxation_energy_eV": 0.31, "change_in_a_larger_supercell_eV": 0.07}]}}}}, "HSE06": {"method": {"name": "HSE06 supercell at one k-point, with the atoms relaxed from where r²SCAN left them after a search in PBEsol, and from the structures that were supplied afterwards, and corrected for its size, with r²SCAN's changes of energy in a larger supercell of 96 atoms at four k-points", "program": "Our DFT code, after the semilocal runs in VASP 6.6.1, with our own scripts for the search, the relaxations and the size correction", "known_error": "As it's run here, against 9 measured levels of interstitials (all in Si or Ge), this method was 0.13 eV off on average, or 12% of the gap (28% at worst), where guessing mid-gap is 26% off. Any that it didn't find in the gap (2) count as at its edge. That missed our pass mark, since it lacked over a fifth of the levels. It gave no value for 1 more. The tests of the method as it's run here weren't blind: the calculation, and our rules for which values count, were refined after results on those cases had been seen, though nothing was fitted to them."}, "values": {"host_band_gap_eV": 1.85, "stable_charges": [4, 2, 0, -2], "transition_levels": [{"charges": "+4/+2", "above_valence_band_eV": 0.15, "below_conduction_band_eV": 1.69}, {"charges": "+2/0", "above_valence_band_eV": 0.97, "below_conduction_band_eV": 0.87}, {"charges": "0/-2", "above_valence_band_eV": 1.52, "below_conduction_band_eV": 0.32}]}}, "DD-RSH-CAM": {"method": {"name": "DD-RSH-CAM supercell at one k-point, with the atoms relaxed from where r²SCAN left them after a search in PBEsol, and from the structures that were supplied afterwards, and corrected for its size, with r²SCAN's changes of energy in a larger supercell of 96 atoms at four k-points", "program": "Our DFT code, after the semilocal runs in VASP 6.6.1, with our own scripts for the search, the relaxations and the size correction", "known_error": "As it's run here, against 9 measured levels of interstitials (all in Si or Ge), this method was 0.23 eV off on average, or 20% of the gap (54% at worst), and mostly too high, where guessing mid-gap is 26% off. Any that it didn't find in the gap (2) count as at its edge. That missed our pass mark, since it lacked over a fifth of the levels. It gave no value for 1 more. The tests of the method as it's run here weren't blind: the calculation, and our rules for which values count, were refined after results on those cases had been seen, though nothing was fitted to them."}, "values": {"host_band_gap_eV": 2.01, "stable_charges": [4, 2, 0, -2], "transition_levels": [{"charges": "+4/+2", "above_valence_band_eV": 0.22, "below_conduction_band_eV": 1.79}, {"charges": "+2/0", "above_valence_band_eV": 1.01, "below_conduction_band_eV": 1.0}, {"charges": "0/-2", "above_valence_band_eV": 1.65, "below_conduction_band_eV": 0.37}]}}}, "agreement": "The functionals r²SCAN, HSE06 and DD-RSH-CAM agree that this defect can turn positive (a donor level) or negative (an acceptor level), and that it is stable at a charge of +4, +2, 0 and −2. A level counts here however deep it is, and needn't dope the crystal. Of the levels that can be compared, (+4/+2) differs most: r²SCAN, HSE06 and DD-RSH-CAM put it 6%, 8% and 11% of the way up their gaps, and differ by 5% of the gap. These results aren't independent: they share the structures that were supplied, the hybrids otherwise start from r²SCAN's structures and spins, or from each other's, and try no other charge, and r²SCAN takes HSE06's band edges. At a charge of +2 the two hybrids ended in different structures. Each tried the other's only where its notes say so, and no value of r²SCAN's comes from either.", "formation_energy_from_the_elements_in_mid_gap": {"about": "The guest comes from its element at 0 K, and any atom that it replaces returns to its own, so no compound limits their chemical potentials. The Fermi level is in the middle of HSE06's gap, and each method has its own lowest charge there. The elements have r²SCAN's structures and magnetic orders in each method, but for weak moments and moves worth under 0.05 eV, and any change that r²SCAN found in a larger supercell is added in each, unless the notes on HSE06 say otherwise. Unless it's noted otherwise, the r²SCAN and rev-vdW-DF2 values are VASP's, shifted by our DFT code's difference from it on single points in r²SCAN. The HSE06 value comes from the same code and supercells as its levels, with no dispersion forces. The rev-vdW-DF2 value comes from single points in VASP on r²SCAN's structures and spins, at each charge within 0.5 eV of the lowest in r²SCAN. HSE06's and rev-vdW-DF2's formation energies haven't been checked against measurements.", "r²SCAN": {"program": "VASP, shifted towards our DFT code", "charge": 2, "energy_eV": 3.96}, "HSE06": {"program": "our DFT code", "charge": 2, "energy_eV": 3.88, "by_charge_with_fermi_level_at_valence_band_top_eV": {"+4": 1.72, "+2": 2.03, "0": 3.98, "−2": 7.03}}, "rev-vdW-DF2": {"program": "VASP, shifted towards our DFT code", "charge": 2, "energy_eV": 3.47}, "agreement": {"on_the_sign": "they agree", "spread_eV": 0.49, "spread_as_percent_of_the_mean_size": 13}}, "explaining_quantities": {"about": "These are for the first supercell, and the charges that came out stable, except those whose energy is only an estimate. Each functional relaxes from the last one's structure, and stops once it's predicted to gain under 8 meV more (16 in r²SCAN, after its first step), so distances may be a few hundredths of an Å off its own minimum, or still the last one's. One k-point can split bonds that should be equal, by as much as 6% for a soft centre in a narrow gap, and so a splitting of that size doesn't show a real distortion. A guest's move off its site may be false too. Orbitals are Kohn–Sham ones at the supercell's one k-point, which misses the band edges, and count from that functional's own valence-band top with no correction for the cell's charge, so they aren't transition levels. The nearest atoms needn't all be bonded.", "host_band_edges_on_r²SCAN's_structure_with_the_mean_potentials_aligned": {"r²SCAN": {"valence_band_top_eV": 0.0, "conduction_band_bottom_eV": 1.45}, "HSE06": {"valence_band_top_eV": -0.2, "conduction_band_bottom_eV": 1.65}}, "host_static_permittivity_in_r²SCAN_principal_values": [11.8, 11.8, 11.8], "r²SCAN": {"moments_and_shares": "within VASP's atomic spheres", "by_charge": {"+4": {"nearest_atoms_Å": {"As": [2.37, 2.37, 2.42, 2.43]}, "largest_move_of_a_host_atom_Å": 2.92, "the_cell's_moment_μB": 0, "highest_filled_orbital": {"eV": -0.34, "percent_on_the_guest": 0}, "lowest_empty_orbital": {"eV": 0.92, "percent_on_the_guest": 3}}, "+2": {"no_atom_moved_in_this_functional": true, "nearest_atoms_Å": {"As": [2.41, 2.43, 2.45, 2.45], "Ga": [2.62]}, "largest_move_of_a_host_atom_Å": 2.6, "the_cell's_moment_μB": 0, "highest_filled_orbital": {"eV": -0.11, "percent_on_the_guest": 1}, "lowest_empty_orbital": {"eV": 1.63, "percent_on_the_guest": 13}}, "0": {"nearest_atoms_Å": {"As": [2.39, 2.49, 2.52], "Al": [2.79, 2.92], "Ga": [2.82, 2.97]}, "largest_move_of_a_host_atom_Å": 1.74, "the_cell's_moment_μB": 0, "highest_filled_orbital": {"eV": 0.32, "percent_on_the_guest": 4}, "lowest_empty_orbital": {"eV": 1.95, "percent_on_the_guest": 6}}, "-2": {"no_atom_moved_in_this_functional": true, "nearest_atoms_Å": {"Ga": [2.36, 2.38], "Al": [2.4, 2.4]}, "largest_move_of_a_host_atom_Å": 3.91, "the_cell's_moment_μB": 0, "highest_filled_orbital": {"eV": 0.45, "percent_on_the_guest": 1}, "lowest_empty_orbital": {"eV": 2.23, "percent_on_the_guest": 0}}}}, "HSE06": {"moments_and_shares": "Hirshfeld's and Voronoi's, in our DFT code", "by_charge": {"+4": {"nearest_atoms_Å": {"As": [2.37, 2.37, 2.41, 2.42]}, "largest_move_of_a_host_atom_Å": 2.92, "the_cell's_moment_μB": 0, "highest_filled_orbital": {"eV": -0.38, "percent_on_the_guest": 1}, "lowest_empty_orbital": {"eV": 1.26, "percent_on_the_guest": 3}}, "+2": {"nearest_atoms_Å": {"As": [2.4, 2.43, 2.44, 2.45], "Ga": [2.63]}, "largest_move_of_a_host_atom_Å": 2.6, "the_cell's_moment_μB": 0, "highest_filled_orbital": {"eV": -0.05, "percent_on_the_guest": 3}, "lowest_empty_orbital": {"eV": 2.03, "percent_on_the_guest": 10}}, "0": {"nearest_atoms_Å": {"As": [2.38, 2.49, 2.51], "Al": [2.8, 2.94], "Ga": [2.81]}, "largest_move_of_a_host_atom_Å": 1.73, "the_cell's_moment_μB": 0, "highest_filled_orbital": {"eV": 0.39, "percent_on_the_guest": 5}, "lowest_empty_orbital": {"eV": 2.35, "percent_on_the_guest": 7}}, "-2": {"nearest_atoms_Å": {"Ga": [2.36, 2.39], "Al": [2.39, 2.4]}, "largest_move_of_a_host_atom_Å": 3.92, "the_cell's_moment_μB": 0, "highest_filled_orbital": {"eV": 0.45, "percent_on_the_guest": 1}, "lowest_empty_orbital": {"eV": 2.58, "percent_on_the_guest": 1}}}}, "DD-RSH-CAM": {"moments_and_shares": "Hirshfeld's and Voronoi's, in our DFT code", "by_charge": {"+4": {"nearest_atoms_Å": {"As": [2.37, 2.37, 2.41, 2.42]}, "largest_move_of_a_host_atom_Å": 2.92, "the_cell's_moment_μB": 0, "highest_filled_orbital": {"eV": -0.38, "percent_on_the_guest": 1}, "lowest_empty_orbital": {"eV": 1.33, "percent_on_the_guest": 3}}, "+2": {"nearest_atoms_Å": {"Ga": [2.65, 2.65], "Al": [2.68, 2.69], "As": [2.69, 2.78, 2.81, 2.84, 2.84, 2.97]}, "largest_move_of_a_host_atom_Å": 0.29, "the_cell's_moment_μB": 0, "highest_filled_orbital": {"eV": -0.31, "percent_on_the_guest": 1}, "lowest_empty_orbital": {"eV": 2.06, "percent_on_the_guest": 17}}, "0": {"nearest_atoms_Å": {"As": [2.38, 2.48, 2.51], "Al": [2.79, 2.94], "Ga": [2.81, 2.97]}, "largest_move_of_a_host_atom_Å": 1.73, "the_cell's_moment_μB": 0, "highest_filled_orbital": {"eV": 0.43, "percent_on_the_guest": 5}, "lowest_empty_orbital": {"eV": 2.44, "percent_on_the_guest": 6}}, "-2": {"nearest_atoms_Å": {"Ga": [2.37, 2.39], "Al": [2.39, 2.39]}, "largest_move_of_a_host_atom_Å": 3.93, "the_cell's_moment_μB": 0, "highest_filled_orbital": {"eV": 0.46, "percent_on_the_guest": 1}, "lowest_empty_orbital": {"eV": 2.66, "percent_on_the_guest": 2}}}}}, "structure": {"host": {"relaxed_in": "r²SCAN", "relaxed_by": "our DFT code", "cell": {"a": 4.014, "c": 5.669}, "sites": [["Ga", "1a", 0, 0, 0], ["Al", "1c", 0.5, 0.5, 0.5], ["As", "2g", 0, 0.5, 0.2507]], "starting_structure": "an ordered model of a disordered alloy, made by putting other elements into a structure from the Materials Project or the Crystallography Open Database and relaxing it with the learned potential PET-OMat"}, "defect_in_r²SCAN": {"supercell_vectors_Å": [[-4.014, -8.028, -5.669], [4.014, -8.028, 5.669], [-8.028, 4.014, 5.669]], "the_16_nearest_atoms_from_the_guest_by_charge_Å": {"+4": [["As", -0.08, -1.93, 1.38], ["As", 1.92, 0.07, -1.39], ["As", -0.05, 2.0, 1.37], ["As", -2.01, 0.06, -1.37], ["Al", -2.13, 2.13, -0.01], ["Ga", 1.76, -1.97, -2.73], ["Ga", 1.98, -1.76, 2.73], ["Al", 3.96, 0.03, 0.03], ["Al", -0.04, -3.97, -0.03], ["Ga", 1.92, 2.1, -2.84], ["Ga", -2.11, -1.93, 2.83], ["Al", 0.04, 4.15, -0.05], ["Ga", 2.11, 2.06, 2.93], ["Al", -4.16, -0.03, 0.04], ["Ga", -2.11, 2.02, 2.97], ["Ga", -2.06, -2.1, -2.96]], "+2": [["As", -1.97, 0.01, -1.38], ["As", -0.01, 2.0, 1.39], ["As", -0.02, -2.0, 1.42], ["As", 2.0, 0.02, -1.43], ["Ga", 2.19, 0.0, 1.42], ["Al", -1.97, -1.99, -2.83], ["Al", -1.98, 2.01, -2.82], ["Al", -2.02, 1.96, 2.83], ["Al", 1.99, -2.03, -2.83], ["Ga", -4.02, 0.01, 0.05], ["Ga", 0.03, -4.03, 0.01], ["Al", 2.0, 2.06, -2.84], ["Al", -2.03, -1.99, 2.87], ["Ga", 0.03, 4.05, -0.01], ["Al", 2.01, 2.1, 2.95], ["Al", 2.01, -2.1, 2.95]], "0": [["As", 0.01, 0.73, 2.28], ["As", -2.06, -1.29, -0.55], ["As", 2.1, -1.25, -0.61], ["Al", -1.87, 0.75, -1.93], ["Ga", 0.02, -2.82, -0.02], ["Al", 1.99, 0.78, -2.0], ["Ga", 0.02, 2.82, 0.94], ["As", -1.98, 2.74, -0.51], ["As", 2.01, 2.76, -0.55], ["As", 0.04, 0.7, -3.46], ["As", 0.02, -3.44, 2.35], ["Al", -2.02, 0.67, 3.68], ["Al", 2.04, 0.65, 3.69], ["Al", -1.86, -3.37, -1.91], ["Al", 1.92, -3.35, -1.95], ["Ga", -4.04, -1.3, 0.96]], "-2": [["Ga", -2.02, -0.21, 1.19], ["Ga", 1.85, 0.04, 1.5], ["Al", -0.04, 1.98, -1.34], ["Al", 0.0, -1.98, -1.34], ["As", 3.9, 0.0, 0.15], ["As", 1.97, 2.03, -2.76], ["As", -2.08, 2.0, -2.72], ["As", 2.0, -2.02, -2.78], ["As", -2.05, -2.03, -2.76], ["As", -0.05, -4.0, 0.08], ["As", -2.09, 0.78, 3.32], ["As", 1.91, -1.96, 2.96], ["As", 1.9, 2.04, 2.94], ["As", 0.0, 4.08, -0.05], ["As", -4.13, -0.05, 0.0], ["As", -2.1, -2.09, 2.9]]}}}, "notes": {"on all the methods": ["Charges from +4 to −2 were calculated, in a supercell of 48 atoms whose images lie 10.6 Å apart. There, at one mean-value k-point, away from Γ, VASP relaxed 169 defect structures with PBEsol, and then, with r²SCAN, the best at each charge that the defect held. A relaxation stops, often at its first step in the second functional, once it is predicted to gain under 4 meV more in the first or 8 meV in the second (16 after its first step), and that gain is counted. One that runs out of steps may have up to 50 meV left. The size correction (after Kumagai and Oba) uses a static permittivity of 11.8. Of the structures in PBEsol, 84 began from random places, at charges of +4, +3, +2, +1, 0, −1 and −2, and 18 of these came to no usable end. Where PBEsol left other forms near the best there, the lowest few were relaxed in r²SCAN too. Last, 13 in PBEsol began from the best structure of a nearby charge. That stage, with its finds carried to nearby charges, lowered the first supercell's own state by 0.17 eV at +1 and 0.22 eV at 0. Since the first supercell's size can decide between close structures, three more of them, at charges of +2 and 0, were relaxed in r²SCAN in a larger one too. No clearly lower state came of that. After all that, two more structures were supplied, since other runs of ours suggested a lower state or a further stable charge. At −2 there was one that we had reached by relaxations, at this charge or others, from a starting structure with the guest in a host atom's place and that atom beside it. At +2 there was one that we had reached by relaxations, at this charge or others, from a structure that our searches by DFT had found for another guest in this crystal. Each was relaxed in r²SCAN in the first supercell and, if it was sound there, in the larger one, which decides. That lowered r²SCAN's own state by 0.14 eV at +2 and 0.42 eV at −2. Each form that we had reached so was also tried in PBEsol at any nearby charge where it seemed promising, and only the best were supplied.", "That near the valence-band top, and at so high a charge, (+4/+2) may not lie in the gap at all, given the error of the correction for the cell's size.", "But for what was supplied, only its likeliest places and some random ones were calculated, so a lower one may have been missed.", "A guest that takes a host atom's site, and leaves that atom between the others, can count as this defect too, but the search often misses such forms. The values aren't compared with those of the two as separate defects, which may cost less.", "At a charge of +4 it has in effect taken one Al's site in the first supercell, so the atom without a site is the host's.", "At a charge of −2 it has in effect taken one As's site in the first supercell, so the atom without a site is the host's.", "Only the nearest neighbours are listed, so longer bonds may be left out.", "Every value leaves out spin–orbit coupling, which in r²SCAN narrows the host's gap by 0.10 eV (7%).", "The host was relaxed with its symmetry kept. On a coarser k-mesh that both codes took, VASP's gap with the supercell's PAW files differs from our DFT code's in HSE06 by −0.003 eV (−0.2%), and in DD-RSH-CAM by −0.003 eV (−0.2%).", "DD-RSH-CAM's share of exact exchange comes from the electronic permittivity in r²SCAN, and wasn't made self-consistent. Fitted to the screening in the random-phase approximation on r²SCAN's bands, its inverse range is 1.20 Å⁻¹.", "The search can still miss a lower structure. In 91 settled defects of a random sample, twelve further random starting structures at each charge that they held lowered the least energy at some Fermi level by over 0.1 eV in 11, in r²SCAN's first supercell. The median of those falls was 0.4 eV (17% of the gap), and the largest 1.9 eV. Counting unstable charges too, 27 of 424 states fell by over 0.1 eV. This record's values include no such further random structures.", "At a charge of +1 and 0, the stage with random starts replaced the search's earlier state, for a gain of under 0.5 eV. That earlier state may not have gone on to any larger supercell or hybrid, where it could be the lower. ", "To scale any error here, 0.1 eV is 5.4% of this crystal's gap in HSE06. The tests and other runs of ours that the methods' notes cite mostly used earlier builds of the programs."], "on r²SCAN": ["Aligned by the mean electrostatic potential, HSE06's valence-band top lies 0.20 eV below r²SCAN's, and its conduction-band bottom 0.19 eV above r²SCAN's, whose gap is 1.45 eV with the supercell's settings. Unless it is said below, a deep level stays put while those edges move, so its depth changes by that edge's shift.", "With r²SCAN, VASP also relaxed the states that are stable or nearly so in a larger supercell, of 96 atoms whose images lie 13.9 Å apart, and corrected them likewise. That changed their energies by −0.36 eV at +4, −0.13 eV at +3, −0.03 eV at +2, +0.08 eV at +1, +0.15 eV at 0, +0.12 eV at −1 and +0.18 eV at −2. In that cell they and the perfect crystal were last relaxed with four k-points in place of one, which by itself changed their energies by up to 0.12 eV. The results include those changes, while the structures and the relaxation that follows a capture are the first cell's. Any other charge takes the change of the nearest one that was repeated. Counting from the valence-band top, the first cell alone gave (+2/0) at 0.88 eV; (0/−2) at 1.46 eV. A still larger cell might move (+4/+2) by up to as much again, either way.", "The level (+4/+2) takes more than one electron at once (negative U), and there the charge +3 lies 0.31 eV higher. The level (+2/0) takes more than one electron at once (negative U), and there the charge +1 lies 0.23 eV higher. The level (0/−2) takes more than one electron at once (negative U), and there the charge −1 lies 0.20 eV higher.", "At a charge of +2, it has 4 As at 2.41 to 2.45 Å and 1 Ga at 2.62 Å, and one Ga atom has moved 2.6 Å away from it. At a charge of +4, it has 4 As at 2.37 to 2.43 Å, and one Al atom has moved 2.9 Å away from it. At a charge of 0, it has 3 As at 2.39 to 2.52 Å, 1 Al at 2.79 Å and 1 Ga at 2.82 Å, and one Ga atom has moved 1.7 Å away from it. At a charge of −2, it has 2 Ga at 2.36 to 2.38 Å and 2 Al at 2.40 Å, and one As atom has moved 3.9 Å away from it, and two As have formed a bond of 2.51 Å.", "At a charge of +1 the defect can capture an electron from the conduction-band bottom, which frees 1.11 eV. The atoms then move, by 3.5 amu^½ Å in mass-weighted distance, and give 0.38 eV to phonons, so the emission peaks at 0.73 eV. Of that relaxation, 0.03 eV is the correction for the cell's size, mostly for the ions' polarisation beyond it. The motion and its forces are only those within the cell. By the forces that set off that motion, the phonons' mean energy is 22 meV, and so the Huang–Rhys factor is 17. That makes the band 0.21 eV wide at half its height in the cold, and 0.34 eV at 300 K. The two states' parabolas cross 0.36 eV up, which is the classical barrier to capture without light. Any error in HSE06's gap passes into these energies. This capture is at the level (+1/0), 0.73 eV above the valence-band top and 1.11 eV below the conduction-band bottom. That isn't among the levels above, since the state at a charge of +1 misses being stable by 0.23 eV where it comes nearest. In that state, with one unpaired electron and 47% of the atoms' spin on one Ga, it has 3 As at 2.39 to 2.59 Å, 2 Ga at 2.67 to 2.89 Å and 2 Al at 2.79 to 2.88 Å, and one Ga atom has moved 1.4 Å away from it. Stiff modes rule the phonons' mean energy, so the Huang–Rhys factor is a lower bound. In our tests of an earlier version of this method in GaN, emission peaks were 0.15 to 0.9 eV too low, or 4 to 26% of its gap.", "The size correction reaches 3.0 eV in the first supercell, so the energy at a charge of +4 and +3 is less sure. The level (+4/+2) lies inside r²SCAN's own valence band, and would leave the gap if it moved with that edge to HSE06's.", "The chemical potentials rest on energies at 0 K in r²SCAN, by our DFT code, of the elements, the host and any competing phases, each relaxed within its symmetry and searched for lower magnetic states in small cells. Those phases were picked from lists of known and predicted crystals by earlier calculations and learned potentials' estimates, so one may have been missed. Unmeasured cells that seem to be only the host with a little of the guest weren't counted.", "At a charge of +2 it has in effect taken one Ga's site in the first supercell, so the atom without a site is the host's."], "on HSE06": ["Our DFT code then relaxed the perfect cell and nine of the defect's structures in HSE06, on the same lattice. The perfect cell's atoms hardly moved. The valence-band top and the gap of 1.85 eV are HSE06's by our DFT code for the crystal's own cell, whose atoms were relaxed likewise, but on a k-mesh and with its symmetry kept. That hardly changed the gap.", "At each structure's end our DFT code searched for a lower electronic state, with the net spin free. The atoms were held in that search, so it can miss a state that is lower only once they have moved. For the states that count it found none more than 0.03 eV lower.", "Last, this hybrid relaxed the defect straight from each supplied structure. At +2 and −2 that gave the state that counts, whose gain on relaxing is from there.", "With r²SCAN, VASP also relaxed the states that are stable or nearly so in a larger supercell, of 96 atoms whose images lie 13.9 Å apart, and corrected them likewise. That changed their energies by −0.36 eV at +4, −0.13 eV at +3, −0.03 eV at +2, +0.08 eV at +1, +0.15 eV at 0, +0.12 eV at −1 and +0.18 eV at −2. In that cell they and the perfect crystal were last relaxed with four k-points in place of one, which by itself changed their energies by up to 0.12 eV. HSE06 wasn't run in that cell, and its energies at those charges are given the same changes. A still larger cell might move a level by up to as much again, either way. Any other charge takes the change of the nearest one that was repeated.", "As the Fermi level rises through the gap, the defect's charge goes from +4 to +2, then 0, then −2. (+4/+2) lies 0.15 eV above the valence-band top and 1.69 eV below the conduction-band bottom. It takes more than one electron at once (negative U), and there the charge +3 lies 0.28 eV higher. (+2/0) lies 0.97 eV above the valence-band top and 0.87 eV below the conduction-band bottom. It takes more than one electron at once (negative U), and there the charge +1 lies 0.22 eV higher. (0/−2) lies 1.52 eV above the valence-band top and 0.32 eV below the conduction-band bottom. It takes more than one electron at once (negative U), and there the charge −1 lies 0.26 eV higher.", "Counting from the valence-band top, the study from r²SCAN's energies, in the same gap, has (+4/+2) at 0.12 eV; (+2/0) at 0.97 eV; (0/−2) at 1.48 eV.", "At a charge of +2, it has 4 As at 2.40 to 2.45 Å and 1 Ga at 2.63 Å, and one Ga atom has moved 2.6 Å away from it. At a charge of +4, it has 4 As at 2.37 to 2.42 Å, and one Al atom has moved 2.9 Å away from it. At a charge of 0, it has 3 As at 2.38 to 2.51 Å, 1 Al at 2.80 Å and 1 Ga at 2.81 Å, and one Ga atom has moved 1.7 Å away from it. At a charge of −2, it has 2 Ga at 2.36 to 2.39 Å and 2 Al at 2.39 Å, and one As atom has moved 3.9 Å away from it, and two As have formed a bond of 2.49 Å.", "The defect's own relaxation in HSE06 gained 0.00 eV at +4, 0.01 eV at +3, 0.01 eV at +2, 0.01 eV at +1, 0.01 eV at 0, 0.01 eV at −1 and 0.01 eV at −2.", "The following capture's numbers are only for information, and aren't settled, since one of its two states isn't counted as stable. At a charge of +1 the defect can capture an electron from the conduction-band bottom, which frees 1.09 eV. The atoms then move, by 3.5 amu^½ Å in mass-weighted distance, and give 0.38 eV to phonons, so the emission peaks at 0.71 eV. Of that relaxation, 0.03 eV is the correction for the cell's size, mostly for the ions' polarisation beyond it. The motion and its forces are only those within the cell. By the forces that set off that motion, the phonons' mean energy is 22 meV, and so the Huang–Rhys factor is 18. That makes the band 0.21 eV wide at half its height in the cold, and 0.34 eV at 300 K. The two states' parabolas cross 0.33 eV up, which is the classical barrier to capture without light. Any error in HSE06's gap passes into these energies. This capture is at the level (+1/0), 0.75 eV above the valence-band top and 1.09 eV below the conduction-band bottom. That isn't among the levels above, since the state at a charge of +1 misses being stable by 0.22 eV where it comes nearest. In that state, with one unpaired electron and 30% of the atoms' spin on one Ga, it has 3 As at 2.38 to 2.58 Å, 1 Ga at 2.67 Å and 2 Al at 2.80 to 2.89 Å, and one Ga atom has moved 1.4 Å away from it.", "At a charge of +2 it has in effect taken one Ga's site in the first supercell, so the atom without a site is the host's."], "on DD-RSH-CAM": ["Our DFT code then relaxed the perfect cell and nine of the defect's structures in DD-RSH-CAM, on the same lattice. The perfect cell's atoms moved by up to 0.01 Å, which gained 0.01 eV, and the defect's structures were given the same moves beforehand. The valence-band top and the gap of 2.01 eV are DD-RSH-CAM's by our DFT code for the crystal's own cell, whose atoms were relaxed likewise, but on a k-mesh and with its symmetry kept. That narrowed the gap by 0.01 eV. DD-RSH-CAM's share of exact exchange falls from 100% at short range to 10% at long range, which is the inverse of the crystal's electronic permittivity, and is half way between at 0.4 Å.", "At each structure's end our DFT code searched for a lower electronic state, with the net spin free. The atoms were held in that search, so it can miss a state that is lower only once they have moved. For the states that count it found none more than 0.03 eV lower.", "Last, this hybrid relaxed the defect straight from each supplied structure. At −2 that gave the state that counts, whose gain on relaxing is from there. At +2 that gave no clearly lower state that is counted.", "With r²SCAN, VASP also relaxed the states that are stable or nearly so in a larger supercell, of 96 atoms whose images lie 13.9 Å apart, and corrected them likewise. That changed their energies by −0.36 eV at +4, −0.13 eV at +3, −0.03 eV at +2, +0.08 eV at +1, +0.15 eV at 0, +0.12 eV at −1 and +0.18 eV at −2. In that cell they and the perfect crystal were last relaxed with four k-points in place of one, which by itself changed their energies by up to 0.12 eV. DD-RSH-CAM wasn't run in that cell, and its energies at those charges are given the same changes. A still larger cell might move a level by up to as much again, either way. Any other charge takes the change of the nearest one that was repeated. But the hybrid's state takes −0.01 eV at +2 instead, which is r²SCAN's change for another of its structures or spins.", "As the Fermi level rises through the gap, the defect's charge goes from +4 to +2, then 0, then −2. (+4/+2) lies 0.22 eV above the valence-band top and 1.79 eV below the conduction-band bottom. It takes more than one electron at once (negative U), and there the charge +3 lies 0.23 eV higher. (+2/0) lies 1.01 eV above the valence-band top and 1.00 eV below the conduction-band bottom. It takes more than one electron at once (negative U), and there the charge +1 lies 0.19 eV higher. (0/−2) lies 1.65 eV above the valence-band top and 0.37 eV below the conduction-band bottom. It takes more than one electron at once (negative U), and there the charge −1 lies 0.28 eV higher.", "Counting from the valence-band top, the study from r²SCAN's energies, in HSE06's gap of 1.8 eV, has (+4/+2) at 0.12 eV; (+2/0) at 0.97 eV; (0/−2) at 1.48 eV. That puts (+4/+2) 1.72 eV, (+2/0) 0.88 eV and (0/−2) 0.37 eV below HSE06's conduction-band bottom.", "At a charge of +2, it has 2 Ga at 2.65 Å, 2 Al at 2.68 Å and 6 As at 2.69 to 2.97 Å. At a charge of +4, it has 4 As at 2.37 to 2.42 Å, and one Al atom has moved 2.9 Å away from it. At a charge of 0, it has 3 As at 2.38 to 2.51 Å, 1 Al at 2.79 Å and 1 Ga at 2.81 Å, and one Ga atom has moved 1.7 Å away from it. At a charge of −2, it has 2 Ga at 2.37 to 2.39 Å and 2 Al at 2.39 Å, and one As atom has moved 3.9 Å away from it, and two As have formed a bond of 2.49 Å.", "The defect's own relaxation in DD-RSH-CAM gained 0.01 eV at +4, 0.00 eV at +3, 0.01 eV at +2, 0.01 eV at +1, 0.01 eV at 0, 0.01 eV at −1 and 0.01 eV at −2.", "The following capture's numbers are only for information, and aren't settled, since one of its two states isn't counted as stable. At a charge of +1 the defect can capture an electron from the conduction-band bottom, which frees 1.19 eV. The atoms then move, by 3.5 amu^½ Å in mass-weighted distance, and give 0.36 eV to phonons, so the emission peaks at 0.83 eV. Of that relaxation, 0.03 eV is the correction for the cell's size, mostly for the ions' polarisation beyond it. The motion and its forces are only those within the cell. By the forces that set off that motion, the phonons' mean energy is 22 meV, and so the Huang–Rhys factor is 17. That makes the band 0.21 eV wide at half its height in the cold, and 0.33 eV at 300 K. The two states' parabolas cross 0.48 eV up, which is the classical barrier to capture without light. Any error in DD-RSH-CAM's gap passes into these energies. This capture is at the level (+1/0), 0.82 eV above the valence-band top and 1.19 eV below the conduction-band bottom. That isn't among the levels above, since the state at a charge of +1 misses being stable by 0.19 eV where it comes nearest. In that state, with one unpaired electron, it has 3 As at 2.38 to 2.58 Å, 2 Ga at 2.68 to 2.90 Å and 2 Al at 2.80 to 2.88 Å, and one Ga atom has moved 1.4 Å away from it."]}, "run_times": ["HSE06 single point, with a search for lower states, in our DFT code, 2 runs (48 to 49 atoms): 59 to 100 s each on 8 vCPUs (AMD EPYC, Intel Xeon).", "HSE06 relaxation, with a search for lower states, in our DFT code, 8 runs (48 to 49 atoms): 65 to 448 s each on 8 vCPUs (AMD EPYC, Intel Xeon).", "HSE06 band edges of the host in our DFT code (4 atoms): 5 s on 16 vCPUs (AMD EPYC).", "HSE06 relaxation of the host's own cell in our DFT code (4 atoms): 9 s on 8 vCPUs (AMD EPYC).", "HSE06 band edges of the host in our DFT code (4 atoms): 15 s on 8 vCPUs (Intel Xeon).", "DD-RSH-CAM single point, with a search for lower states, in our DFT code, 2 runs (48 to 49 atoms): 70 to 183 s each on 8 vCPUs (AMD EPYC).", "DD-RSH-CAM relaxation, with a search for lower states, in our DFT code, 8 runs (48 to 49 atoms): 120 to 386 s each on 8 vCPUs (AMD EPYC).", "DD-RSH-CAM band edges of the host in our DFT code (4 atoms): 6 s on 16 vCPUs (AMD EPYC).", "DD-RSH-CAM relaxation of the host's own cell in our DFT code (4 atoms): 11 s on 8 vCPUs (AMD EPYC).", "DD-RSH-CAM band edges of the host in our DFT code (4 atoms): 22 s on 8 vCPUs (Intel Xeon).", "HSE06 relaxation, with a search for lower states, in our DFT code, 2 runs (49 atoms): 13 to 27 s each on one H100.", "DD-RSH-CAM relaxation, with a search for lower states, in our DFT code, 2 runs (49 atoms): 18 to 19 s each on one H100.", "HSE06 single point of a reference in our DFT code (2 atoms): 7 s on 8 vCPUs (AMD EPYC).", "r²SCAN single point, with a search for lower states, in our DFT code, 5 runs (48 to 49 atoms): 27 to 63 s each on 8 vCPUs (AMD EPYC, AMD EPYC 9755, Intel Xeon).", "r²SCAN single point of a reference in our DFT code (2 atoms): 2 s on 8 vCPUs (AMD EPYC).", "G₀W₀ of the host in our DFT code (4 atoms): 7 s on 16 vCPUs (AMD EPYC).", "G₀W₀ of a doped supercell in our DFT code, 3 runs (49 atoms): 43 to 72 s each on 16 vCPUs (AMD EPYC, AMD EPYC 9755, Intel Xeon 6975P-C)."]}